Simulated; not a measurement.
{"material": "amorphous SiO₂/largely crystalline HfO₂ with an oxide layer of 75% Be and 25% Y", "family": "dipole layers between amorphous silica and largely crystalline hafnia", "design": {"dopant": "Be", "codopant": "Y", "share": 25}, "added_cations_1e14_per_cm2": {"Be": 5.44, "Y": 1.81}, "method": "Learned potentials made this structure. NEP89 quenched the two films, and PET-MAD relaxed them, and then, with every mass set to 25 u, melted the middle of the stack at 5000 K, held it at 3200 K for 4.5 ps, cooled it to 1400 K in 9 ps and then to 100 K, and relaxed it. r²SCAN at 500 eV (PAW, Γ point, dipole correction) then relaxed it for up to 12 steps, towards 0.12 eV/Å. Atoms tagged 0 stayed where the potentials put them, and those tagged 2 moved as one body. The undoped stacks' and crystalline oxides' values were calculated beforehand in the DFT code, with the same PAW files. A threshold shift is the vacuum step of a blank, which is the same stack with a layer of HfO₂, less this stack's.", "check_against_measurements": "This method missed its check: for six elements, differences between mean shifts were 0.32 V off, where 0.25 was allowed and predicting no change gives 0.44. That supports a large change's direction, and not its size. The other quantities are unchecked. No measured shift was compared for Be. Measured with Y alone, in other stacks: −0.14 V for 0.1 nm of its oxide, and −0.22 V for 0.7 nm (Zheng et al., IEEE Transactions on Electron Devices, 2022).", "limits": "There is no silicon channel, gate metal or fixed charge, and the layer was put at the interface by hand. The potentials have no explicit long-range electrostatics. PET-MAD's energies favour large dipoles more than r²SCAN's do, so it probably exaggerates differences between layers. The slab's free faces can set its gap. The melt's height is fixed by an assumed volume for each oxide, which the added thickness mostly repeats.", "note": "This is one small glass. Its step scatters from glass to glass by 0.6 to 1.2 V, depending on the layer, so only the mean of many is a prediction. A state's shares are as the DFT code divides it among the atoms, and another division would give other shares.", "zero_of_the_shifts": "The blank only adds HfO₂ to HfO₂, which should shift nothing, yet its vacuum step lies 0.26 ± 0.05 V from that of the stack with no layer, for an unknown cause. So the zero of these shifts is unsure by about that much, and those from the blank were mostly more negative than the measured ones. This layer's mean shift is negative from the blank and positive from the stack with no layer, so the calculation doesn't show which way it moves a threshold.", "threshold_shift_of_all_cells_V": {"mean": -0.084, "standard_error": 0.073, "cells": 128, "mean_from_the_stack_with_no_layer": 0.18}, "r2SCAN": {"vacuum_step_hafnia_less_silica_eV": -2.771, "slab_gap_eV": 3.415, "highest_filled_state_shares": {"Si": 0.03, "O": 0.95, "Hf": 0.0, "Be": 0.02, "Y": 0.0}, "lowest_empty_state_shares": {"Si": 0.0, "O": 0.39, "Hf": 0.61, "Be": 0.0, "Y": 0.0}, "threshold_shift_V": 0.919, "largest_force_left_eV_per_angstrom": 0.095, "dopants": {"Be": {"effective_coordination_number": 3.18, "oxygen_bond_angstrom": 1.572, "share_of_its_oxygens_on_Si": 0.65, "share_of_its_oxygens_on_Hf": 0.41}, "Y": {"effective_coordination_number": 5.69, "oxygen_bond_angstrom": 2.32, "share_of_its_oxygens_on_Si": 0.67, "share_of_its_oxygens_on_Hf": 0.58}}, "Si_O_Si_bridges": 41, "oxygens_on_one_Si": 15, "O_O_bonds": 0}, "structure_from_the_learned_potentials": {"cell_angstrom": [10.5, 10.5, 28.0], "elements": "Si Si Si O O O O O Si O O O O O O O O O Si O Si O O O Si O O O O O Si O Si O O Si Si O Si Si Si O O O Si O O O Si O O Si O Si Si O O O O O O O O Si O O O Si Si O Si Si Hf O O Hf Hf O Hf O O O O O O Hf O Hf O Hf Hf O O Hf Hf O O O O Hf O O Hf O O O O Hf Hf Hf O Hf O O O O O Hf O O O O O Hf O Hf Hf O Hf O O O Hf O Hf O O O O O Hf O O O Be O Be Be O O O O O Y O Be Y O O Be Be", "tags": "10100011001001011011010010101011010110001111011001101101000110010101100012212221222112122222121212221112112111221111212111212122111122222121112111111111111111111", "positions_angstrom": [[5.826, 9.375, 10.662], [5.356, 6.507, 5.871], [5.654, 1.396, 9.273], [4.18, 5.397, 5.71], [1.628, 4.806, 5.638], [1.114, 8.47, 7.805], [4.943, 0.057, 9.953], [2.414, 6.904, 15.054], [8.049, 5.33, 6.083], [6.78, 2.412, 8.536], [10.119, 6.836, 15.243], [6.089, 2.103, 6.019], [2.906, 4.525, 7.934], [2.526, 3.073, 13.167], [0.042, 10.028, 6.006], [7.794, 2.556, 13.431], [5.565, 9.162, 12.278], [6.75, 5.894, 5.278], [3.006, 5.541, 9.216], [8.621, 0.454, 12.258], [1.043, 8.726, 6.213], [5.459, 8.029, 9.82], [2.514, 9.02, 5.654], [9.442, 9.755, 8.339], [0.174, 1.188, 9.555], [4.476, 9.098, 7.557], [5.613, 7.644, 14.557], [7.927, 3.803, 6.591], [0.036, 2.297, 13.368], [8.487, 1.21, 6.788], [0.4, 4.252, 10.345], [9.011, 0.405, 14.652], [0.017, 8.71, 8.963], [8.582, 6.004, 13.185], [3.513, 2.834, 5.997], [0.961, 3.653, 13.292], [6.418, 3.016, 14.107], [0.571, 7.324, 5.552], [4.574, 1.642, 6.37], [4.758, 7.742, 8.391], [3.535, 2.578, 14.328], [6.497, 2.719, 15.672], [7.378, 9.747, 10.354], [3.645, 3.679, 15.543], [0.358, 5.767, 5.991], [0.768, 2.64, 10.093], [0.646, 10.07, 9.94], [5.62, 6.753, 7.454], [9.351, 6.058, 8.517], [1.552, 5.308, 9.893], [9.48, 4.836, 9.655], [4.083, 9.208, 5.976], [4.141, 5.357, 10.339], [9.647, 7.122, 13.652], [9.804, 0.37, 7.21], [9.712, 7.399, 9.4], [4.896, 7.964, 5.252], [0.142, 5.61, 7.612], [4.504, 1.344, 7.975], [9.088, 1.347, 9.901], [0.7, 7.258, 13.003], [0.369, 1.413, 7.915], [4.37, 0.25, 5.552], [2.254, 7.493, 13.46], [9.456, 5.36, 5.256], [9.357, 2.768, 15.537], [3.315, 7.041, 8.557], [9.157, 1.975, 14.137], [7.942, 0.724, 10.854], [8.207, 6.273, 7.403], [3.06, 4.377, 6.311], [7.349, 2.369, 7.0], [6.418, 8.195, 16.392], [9.874, 5.182, 22.692], [6.377, 7.989, 22.747], [8.168, 10.019, 18.659], [1.127, 9.14, 22.316], [9.876, 10.432, 22.693], [8.124, 3.889, 22.321], [6.455, 0.975, 19.151], [1.126, 7.67, 20.926], [1.124, 5.146, 20.734], [2.874, 5.182, 22.688], [8.134, 0.869, 17.112], [0.93, 3.379, 17.605], [2.876, 1.306, 21.218], [4.306, 9.092, 16.595], [8.128, 9.139, 22.321], [6.372, 2.739, 22.748], [6.375, 1.303, 21.223], [1.125, 3.89, 22.316], [8.123, 2.418, 20.934], [3.192, 3.919, 18.374], [2.876, 6.556, 21.218], [7.911, 5.234, 18.57], [4.634, 10.395, 20.735], [2.84, 8.976, 13.548], [2.876, 7.992, 22.743], [4.631, 5.146, 20.736], [4.626, 3.89, 22.318], [6.228, 4.605, 13.867], [2.86, 6.437, 19.012], [1.102, 10.1, 18.593], [8.126, 7.669, 20.932], [5.921, 6.45, 12.263], [9.872, 6.035, 18.886], [8.125, 5.143, 20.738], [2.822, 7.716, 17.154], [9.839, 7.486, 17.171], [2.783, 2.213, 17.166], [4.628, 7.67, 20.93], [9.873, 1.304, 21.221], [4.588, 6.431, 16.874], [1.114, 0.935, 17.06], [2.932, 9.055, 18.743], [6.328, 6.376, 19.193], [8.125, 10.394, 20.738], [6.612, 2.272, 17.523], [6.375, 5.18, 22.695], [9.873, 0.947, 19.076], [8.493, 3.353, 18.128], [1.064, 8.703, 17.024], [1.124, 10.395, 20.734], [9.894, 2.14, 17.271], [9.879, 7.991, 22.744], [4.612, 10.258, 18.538], [4.629, 9.14, 22.319], [1.123, 2.419, 20.927], [1.346, 4.99, 18.624], [0.987, 4.63, 14.55], [6.331, 9.07, 18.309], [9.83, 8.86, 18.841], [6.377, 6.553, 21.222], [4.626, 2.42, 20.928], [9.875, 6.555, 21.22], [6.376, 10.43, 22.697], [2.877, 10.432, 22.686], [8.44, 8.964, 16.661], [2.874, 2.742, 22.742], [1.206, 6.13, 17.02], [4.643, 5.334, 18.593], [2.803, 1.086, 19.006], [9.876, 2.741, 22.745], [6.543, 9.952, 15.425], [8.048, 10.335, 15.778], [4.702, 1.413, 17.356], [5.851, 7.8, 12.985], [7.11, 5.662, 12.979], [6.114, 4.059, 18.227], [6.564, 1.642, 10.729], [7.892, 6.553, 17.057], [8.89, 8.52, 13.559], [3.361, 6.477, 12.743], [4.495, 10.026, 14.387], [0.422, 4.392, 11.959], [8.879, 9.984, 13.362], [4.394, 5.716, 14.655], [5.015, 2.225, 13.638], [3.123, 1.248, 15.167], [4.494, 6.1, 11.606], [0.998, 5.918, 15.362]]}, "structure_after_r2SCAN": {"cell_angstrom": [10.5, 10.5, 28.0], "elements": "Si Si Si O O O O O Si O O O O O O O O O Si O Si O O O Si O O O O O Si O Si O O Si Si O Si Si Si O O O Si O O O Si O O Si O Si Si O O O O O O O O Si O O O Si Si O Si Si Hf O O Hf Hf O Hf O O O O O O Hf O Hf O Hf Hf O O Hf Hf O O O O Hf O O Hf O O O O Hf Hf Hf O Hf O O O O O Hf O O O O O Hf O Hf Hf O Hf O O O Hf O Hf O O O O O Hf O O O Be O Be Be O O O O O Y O Be Y O O Be Be", "tags": "10100011001001011011010010101011010110001111011001101101000110010101100012212221222112122222121212221112112111221111212111212122111122222121112111111111111111111", "positions_angstrom": [[5.747, 9.378, 10.692], [5.356, 6.507, 5.871], [5.631, 1.411, 9.249], [4.18, 5.397, 5.71], [1.628, 4.806, 5.638], [1.114, 8.47, 7.805], [4.932, 0.072, 9.944], [1.966, 6.807, 14.922], [8.049, 5.33, 6.083], [6.78, 2.412, 8.536], [9.666, 6.765, 15.076], [6.089, 2.103, 6.019], [2.906, 4.525, 7.934], [2.148, 3.027, 13.068], [0.042, 10.028, 6.006], [7.307, 2.374, 13.298], [5.334, 9.154, 12.276], [6.75, 5.894, 5.278], [2.95, 5.539, 9.193], [8.529, 0.537, 12.344], [1.043, 8.726, 6.213], [5.448, 8.044, 9.817], [2.514, 9.02, 5.654], [9.442, 9.755, 8.339], [0.166, 1.17, 9.557], [4.476, 9.098, 7.557], [5.187, 7.525, 14.478], [7.927, 3.803, 6.591], [-0.339, 2.226, 13.203], [8.487, 1.21, 6.788], [0.324, 4.236, 10.294], [8.59, 0.188, 14.597], [0.017, 8.71, 8.963], [8.212, 5.816, 13.046], [3.513, 2.834, 5.997], [0.573, 3.572, 13.212], [5.972, 2.905, 13.966], [0.571, 7.324, 5.552], [4.574, 1.642, 6.37], [4.758, 7.742, 8.391], [3.1, 2.477, 14.236], [6.037, 2.756, 15.557], [7.33, 9.741, 10.518], [3.228, 3.575, 15.446], [0.358, 5.767, 5.991], [0.736, 2.63, 10.092], [0.642, 10.057, 9.945], [5.62, 6.753, 7.454], [9.351, 6.058, 8.517], [1.491, 5.295, 9.884], [9.416, 4.802, 9.594], [4.083, 9.208, 5.976], [4.056, 5.29, 10.321], [9.249, 6.974, 13.459], [9.804, 0.37, 7.21], [9.726, 7.393, 9.407], [4.896, 7.964, 5.252], [0.142, 5.61, 7.612], [4.504, 1.344, 7.975], [9.079, 1.297, 9.951], [0.319, 7.128, 12.854], [0.369, 1.413, 7.915], [4.37, 0.25, 5.552], [1.868, 7.385, 13.319], [9.456, 5.36, 5.256], [8.905, 2.534, 15.268], [3.315, 7.041, 8.557], [8.734, 1.71, 13.821], [7.879, 0.752, 10.867], [8.207, 6.273, 7.403], [3.06, 4.377, 6.311], [7.349, 2.369, 7.0], [5.9, 8.073, 16.307], [9.327, 5.049, 22.529], [5.831, 7.856, 22.585], [7.652, 9.912, 18.509], [0.581, 9.007, 22.154], [9.329, 10.299, 22.53], [7.578, 3.756, 22.158], [5.922, 0.862, 18.998], [0.579, 7.537, 20.763], [0.578, 5.013, 20.571], [2.328, 5.049, 22.525], [7.596, 0.755, 16.96], [0.386, 3.262, 17.45], [2.329, 1.173, 21.055], [3.796, 8.986, 16.475], [7.581, 9.006, 22.158], [5.826, 2.606, 22.586], [5.828, 1.17, 21.06], [0.578, 3.757, 22.153], [7.577, 2.285, 20.772], [2.65, 3.808, 18.214], [2.33, 6.423, 21.055], [7.38, 5.098, 18.41], [4.087, 10.262, 20.572], [2.435, 8.874, 13.397], [2.33, 7.859, 22.58], [4.084, 5.013, 20.573], [4.079, 3.757, 22.155], [5.746, 4.469, 13.616], [2.333, 6.315, 18.864], [0.56, 9.992, 18.428], [7.58, 7.536, 20.769], [5.642, 6.461, 12.186], [9.341, 5.91, 18.729], [7.578, 5.01, 20.575], [2.307, 7.611, 17.02], [9.322, 7.362, 17.018], [2.247, 2.106, 17.028], [4.082, 7.537, 20.767], [9.327, 1.171, 21.058], [4.095, 6.335, 16.749], [0.596, 0.814, 16.897], [2.398, 8.949, 18.597], [5.794, 6.259, 19.03], [7.578, 10.261, 20.575], [6.085, 2.164, 17.369], [5.828, 5.047, 22.532], [9.331, 0.824, 18.907], [7.97, 3.252, 17.886], [0.54, 8.588, 16.882], [0.577, 10.262, 20.571], [9.361, 2.021, 17.026], [9.332, 7.858, 22.581], [4.085, 10.144, 18.374], [4.083, 9.007, 22.156], [0.577, 2.286, 20.764], [0.811, 4.867, 18.455], [0.552, 4.499, 14.51], [5.801, 8.956, 18.211], [9.303, 8.728, 18.695], [5.83, 6.42, 21.059], [4.08, 2.287, 20.766], [9.328, 6.422, 21.057], [5.83, 10.297, 22.534], [2.33, 10.299, 22.524], [7.911, 8.836, 16.546], [2.327, 2.609, 22.579], [0.698, 6.029, 16.875], [4.116, 5.206, 18.444], [2.27, 0.975, 18.854], [9.329, 2.608, 22.582], [6.032, 9.852, 15.333], [7.537, 10.21, 15.664], [4.18, 1.3, 17.2], [5.565, 7.767, 12.954], [6.728, 5.54, 12.832], [5.586, 3.909, 18.172], [6.528, 1.667, 10.712], [7.374, 6.414, 16.898], [8.482, 8.362, 13.258], [3.021, 6.388, 12.645], [4.049, 9.963, 14.258], [0.17, 4.397, 11.892], [8.577, 9.819, 13.299], [3.968, 5.6, 14.55], [4.575, 2.047, 13.58], [2.604, 1.161, 15.041], [4.249, 6.068, 11.574], [0.545, 5.839, 15.226]]}, "run_times": ["melt and quench of 2 cells with the learned potential PET-MAD, 64 runs (161 atoms): 2,073 to 7,025 s each on 4 vCPUs (AMD EPYC, Intel Xeon).", "r²SCAN relaxation, 128 runs (161 atoms): 112 to 794 s each on 16 vCPUs (AMD EPYC, Intel Xeon).", "HSE06 single point, 4 runs (161 atoms): 350 to 705 s each on 16 vCPUs (AMD EPYC, Intel Xeon)."]}